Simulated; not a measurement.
{"formula": "BiMgS2Cl", "space_group": "C2/m", "property": "relaxed structure and formation energy", "method": {"name": "r²SCAN", "program": "dft", "known_error": "On compounds other than oxides and halides in our tests, it missed measured formation enthalpies by 0.06 eV per atom and volumes by 1.6% on average. Its competing phases and elements may have used any of our builds. Put on one zero, their energies agreed within 0.13 meV per atom in nine of ten, but about one magnetic run in fifty ended in another state."}, "notes": ["A learned potential took the relaxation's first steps, and DFT finished it. No distortion of lower symmetry was looked for, except any that an order of spins or orbitals brings, so the crystal may be unstable against one.", "The values with spin–orbit coupling rest on a further run, with no atom moved. All the others leave it out. In our tests on four compounds of Pb, formation energies lay 0.12 eV per atom below measured enthalpies on average without the coupling, and 0.03 below with it.", "The hull is built from a list of measured and predicted phases of these elements, in the same method. Most of those were relaxed by a learned potential and then loosely by DFT, which in a few left the potential's cell as it was.", "Without spin–orbit coupling, which lowers free atoms of Tl, Pb, Bi and Po, the cohesive energy is too high.", "A label such as Mg1 counts that element's sites, in the structure's order.", "Our list of phases has no other structure of this formula, so none was compared.", "Without spin–orbit coupling, the gap in r²SCAN of a compound of Pb, Bi or Po can be far wider than the real one, as it is in PbTe and Bi₂Te₃.", "With spin–orbit coupling a gap in r²SCAN is usually too narrow, so it needn't be nearer the real one than the gap without."], "structure": {"cell": {"a": 12.543, "b": 3.865, "c": 9.508, "beta": 89.78}, "sites": [["Bi", "4i", 0.2835, 0, 0.2016], ["Mg", "2a", 0, 0, 0], ["Mg", "2c", 0, 0, 0.5], ["S", "4i", 0.0736, 0, 0.7515], ["S", "4i", 0.3626, 0, 0.9488], ["Cl", "4i", 0.3734, 0, 0.5624]], "relaxed_in": "r²SCAN", "before_relaxation": {"source": "a calculated one from the Open Quantum Materials Database", "space_group": "C2/m", "cell": {"a": 12.585, "b": 3.878, "c": 9.512, "beta": 90.24}, "sites": [["Bi", "4i", 0.2842, 0, 0.2016], ["Mg", "2a", 0, 0, 0], ["Mg", "2c", 0, 0, 0.5], ["S", "4i", 0.0718, 0, 0.7522], ["S", "4i", 0.3628, 0, 0.9475], ["Cl", "4i", 0.3729, 0, 0.5609]]}}, "values": {"formation_energy_eV_per_atom": -1.204, "energy_above_hull_meV_per_atom": 0, "cohesive_energy_eV_per_atom": 3.44, "band_gap_eV": 2.67, "gap_is_direct": false, "least_direct_gap_eV": 2.88, "density_g_per_cm3": 4.8, "volume_Å3_per_atom": 23.05, "magnetic_order": "none", "formation_energy_with_spin_orbit_eV_per_atom": -1.141, "band_gap_with_spin_orbit_eV": 2.12, "least_direct_gap_with_spin_orbit_eV": 2.23, "dimensions_of_bonding": 3, "is_polar": false, "nearest_neighbours_Å": {"Mg–S": 2.53, "Mg–Cl": 2.57, "Bi–S": 2.6}, "neighbours": {"Bi": "5 S (1 at 2.60, 2 at 2.67 and 2 at 3.03 Å)", "Mg1": "6 S (2 at 2.53 and 4 at 2.64 Å) [MgS₆ octahedron, angles 86 to 94°]", "Mg2": "2 S at 2.57 Å and 4 Cl at 2.57 Å [MgS₂Cl₄ octahedron, angles 82 to 98°]", "S1": "2 Mg at 2.53 and 2.57 Å and 2 Bi at 2.67 Å", "S2": "3 Bi (1 at 2.60 and 2 at 3.03 Å) and 2 Mg at 2.64 Å", "Cl": "2 Mg at 2.57 Å (98° apart)"}, "shortest_distances_of_other_pairs_Å": {"Bi–Mg": 3.84, "Bi–Bi": 3.87, "Mg–Mg": 3.87}, "lowest_mixture_of_other_formulas": [{"formula": "Bi2MgS4", "space_group": "C2/m", "share_of_atoms": 0.7, "formation_energy_eV_per_atom": -0.79, "structure_is_from": "OQMD"}, {"formula": "MgCl2", "space_group": "R-3m", "share_of_atoms": 0.3, "formation_energy_eV_per_atom": -2.164, "structure_is_from": "the Materials Project"}], "energy_above_that_mixture_meV_per_atom": -1}, "notes_on_the_results": {"notes": ["Through its 5 S, Bi shares edges with 4 Bi and 3 Mg, and corners with 4 Mg. Through its 6 S, Mg1 shares edges with 6 Bi and 2 Mg, and corners with 4 Bi and 2 Mg (Mg–S–Mg 138°). Through its 2 S and 4 Cl, Mg2 shares edges with 2 Mg, and corners with 4 Bi and 2 Mg (Mg–S–Mg 138°).", "The strongest bonds, judged by their lengths, form a three-dimensional network, which would be layers without the Bi–S bonds of 3.03 Å or more.", "The formation energy is relative to rhombohedral Bi, hcp Mg, orthorhombic S₈ and Cl₂ molecules.", "The relaxed crystal is itself among the listed phases, one from OQMD.", "No moments survive from a start with parallel spins.", "The band gap is indirect, from the zone-boundary point k = (0, 0, 0.5) to the zone-boundary point k = (1, 0, 0). The least direct gap lies at a point near k = (0.79, 0, −0.01). Here k is in the reciprocal axes of the conventional cell."]}, "run_times": {"relaxation_and_ground_state": ["The learned potential PET-MAD, first guess at the structure, which DFT may not use (10 atoms): 13 s on 4 vCPUs (AMD EPYC).", "r²SCAN single point, 2 runs (10 atoms): 8 s (24 k-points) and 19 s (40 k-points, spin-polarised) on 4 vCPUs (Intel Xeon).", "r²SCAN relaxation (10 atoms, 40 k-points, 8 steps): 29 s on 4 vCPUs (Intel Xeon).", "r²SCAN relaxation (10 atoms, 160 k-points, 2 steps): 12 s on 16 vCPUs (Intel Xeon).", "r²SCAN single point with band energies (10 atoms, 40 k-points, bands at 105 k-points): 12 s on 16 vCPUs (Intel Xeon).", "r²SCAN single point with band energies, 4 runs (10 atoms, 40 k-points): from 11 s (bands at 11 k-points) to 21 s (bands at 34 k-points) on 4 vCPUs (Intel Xeon), summing to 63 s.", "r²SCAN+SOC single point with band energies, 2 runs (10 atoms, 24 k-points): 13 s (bands at 13 k-points) and 13 s (with a search for the band edges over many further k-points) on 16 vCPUs (Intel Xeon).", "Together these used 22 vCPU-minutes."]}}